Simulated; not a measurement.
{"material": "amorphous Hf₅₃Y₃₃Zr₁₄ oxide", "family": "amorphous high-κ oxides", "design": {"base": "Hf", "second": "Zr", "second_percent": 14, "third": "Y", "third_percent": 33, "fourth": null, "fourth_percent": 0, "nitrogen": 0}, "nominal_atomic_percent": {"Hf": 18.69, "O": 64.73, "Y": 11.64, "Zr": 4.94}, "method": "One cell of this glass, which learned potentials quenched from the melt and DFT then relaxed. One cell's values scatter about the glass's. Springs kept the hot anions from pairing. So fast a quench leaves more disorder than a real glass has, and the composition may really crystallise or unmix. VASP then calculated the cells in r²SCAN+rVV10 at one k-point, without spin. A cell counts as relaxed if no force is over 0.15 eV/Å. A learned potential proposes how the ions follow a strain or a field, and directions in which it slides are pinned. That can leave one cell's modulus a fifth too high. The moduli are Voigt's averages, an upper bound. Neighbours are counted within 1.32 times the cation's usual distance to its three nearest anions, and their means are over the cations. The mean bond length averages each kind of bond's median. The formation energy is from the elements' crystals and molecules, whose runs had their own cutoff and k-meshes, with no correction. The electrons' responses are plain r²SCAN's. The spectrum is of independent electrons on a finer mesh, with the empty bands raised by HSE06's shift. Tauc's line is fitted where α is 30,000 to 200,000 per cm, and no gap is given where it ends well below the cells' lowest transitions. The index is at 633 nm, from ε∞ in a finite field, with that spectrum's dispersion.", "check_against_measurements": {"summary": "Against measurements on dense films and bulk glasses of oxides and oxynitrides, this method's mean error, and its root-mean-square error in a change, were: density 1% low and 5% (45 cases); Young's modulus 18% low and 21% (29 cases); index 1% high and 3% (34 cases); dielectric constant κ 3% low and 37% (76 cases); Tauc gap 13% low and 23% (31 cases, and 1 with no value). Over amorphous materials of all sorts, they were 1% high and 2% for 50 bond lengths, and 1% high and 13% for 53 coordination numbers. No formation energy or thermal conductivity was compared.", "properties": {"density": {"bar": "met", "least_change_taken_as_resolved": "12%"}, "Young's modulus": {"bar": "missed, with an error in a change of 21% (23% among films), against a bar of 11% and 64% for predicting no change", "least_change_taken_as_resolved": "26%"}, "refractive index": {"bar": "missed, with an error in a change of 4.1% among films, against a bar of 3.5% and 19% for predicting no change", "least_change_taken_as_resolved": "7%"}, "dielectric constant κ": {"bar": "missed, with an error in a change of 37% (45% among films), against a bar of 15% and 90% for predicting no change", "least_change_taken_as_resolved": "57%"}, "Tauc gap": {"bar": "missed, with an error in a change of 23%, against a bar of 9% and 39% for predicting no change", "least_change_taken_as_resolved": "26%"}, "mean bond length": {"bar": "missed, with an error in a change of 2.7% among films, against a bar of 2% and 22% for predicting no change", "least_change_taken_as_resolved": "4%"}, "mean coordination number": {"bar": "missed, with an error in a change of 13% (15% among films), against a bar of 10% and 69% for predicting no change", "least_change_taken_as_resolved": "17%"}}}, "atoms_in_the_cell": {"Hf": 19, "O": 66, "Y": 12, "Zr": 5}, "density_g_per_cm3": 7.577, "youngs_modulus_gpa": 148.987, "mean_coordination": 6.5, "mean_bond_length_angstrom": 2.192, "formation_energy_ev_per_atom": -3.779, "static_dielectric_constant": 19.626, "refractive_index": 2.073, "tauc_gap_ev": 5.355, "bulk_modulus_gpa": 124.587, "shear_modulus_gpa": 57.272, "electronic_dielectric_constant": 4.172, "hse06_gap_between_levels_at_gamma_ev": 5.292, "failures": [], "structure_from_the_learned_potential": {"cubic_cell_side_angstrom": 10.959, "positions_angstrom": {"Hf": [[2.632, 5.208, 10.429], [2.031, 8.552, 10.921], [4.629, 7.365, 5.604], [8.788, 1.59, 0.553], [5.699, 1.128, 3.236], [8.277, 2.898, 8.582], [2.227, 10.941, 8.089], [0.745, 2.699, 9.683], [4.72, 8.373, 8.698], [10.143, 7.345, 2.632], [5.099, 6.766, 1.044], [5.578, 5.41, 8.758], [7.414, 9.038, 1.789], [7.129, 6.061, 3.413], [2.06, 1.049, 4.551], [10.872, 2.521, 6.202], [7.729, 8.406, 9.704], [6.075, 3.578, 0.834], [4.523, 2.325, 8.767]], "O": [[7.238, 1.584, 4.735], [6.194, 9.725, 8.82], [0.347, 4.384, 6.728], [8.919, 2.6, 6.701], [5.427, 5.193, 2.412], [1.5, 10.264, 3.506], [10.802, 1.12, 10.84], [3.221, 5.539, 1.367], [1.972, 4.135, 8.811], [8.929, 8.93, 8.127], [1.226, 6.79, 6.608], [3.799, 5.675, 4.926], [6.506, 7.208, 8.538], [9.116, 6.965, 9.992], [4.381, 4.175, 9.991], [2.003, 2.178, 2.738], [7.729, 4.545, 2.11], [8.268, 7.044, 1.805], [2.16, 10.759, 6.134], [9.888, 9.05, 5.414], [3.08, 9.456, 9.35], [1.418, 6.787, 10.034], [6.562, 7.076, 5.311], [7.117, 1.987, 1.827], [10.002, 3.7, 9.385], [4.967, 2.699, 4.729], [2.023, 2.694, 5.714], [4.678, 2.621, 2.046], [2.612, 1.544, 9.577], [10.363, 3.775, 4.303], [1.706, 4.802, 3.61], [7.413, 9.784, 5.791], [0.279, 9.357, 10.438], [2.277, 10.433, 1.025], [10.876, 1.028, 4.883], [5.989, 7.7, 2.722], [3.996, 0.295, 4.15], [4.652, 3.877, 7.369], [4.1, 6.85, 10.089], [9.492, 6.518, 6.935], [3.524, 8.127, 1.482], [9.459, 0.874, 2.389], [4.747, 10.93, 1.752], [7.739, 3.271, 10.622], [6.947, 10.436, 3.109], [0.513, 7.172, 4.172], [3.304, 8.312, 4.314], [4.238, 6.524, 7.492], [6.409, 1.914, 7.75], [4.536, 9.013, 6.81], [5.278, 1.946, 10.544], [4.055, 0.726, 7.655], [0.746, 9.438, 7.824], [8.54, 1.118, 9.457], [9.793, 3.184, 1.376], [7.104, 4.448, 7.925], [6.241, 8.294, 0.21], [1.562, 3.601, 0.402], [7.288, 4.43, 4.739], [6.367, 5.494, 10.825], [8.401, 9.881, 0.133], [10.733, 5.606, 1.738], [0.461, 1.363, 8.004], [8.983, 6.635, 4.299], [9.361, 9.225, 2.669], [0.88, 8.144, 1.737]], "Y": [[10.105, 10.618, 9.059], [8.932, 5.167, 0.327], [10.81, 7.392, 8.524], [3.366, 1.402, 0.75], [2.307, 6.791, 2.986], [0.084, 10.428, 1.6], [1.116, 8.898, 5.605], [8.505, 2.999, 3.42], [5.973, 10.801, 6.975], [2.565, 4.809, 6.732], [8.872, 10.759, 4.355], [3.768, 3.996, 3.452]], "Zr": [[6.384, 3.221, 6.026], [0.585, 3.733, 2.355], [10.624, 5.759, 5.467], [8.339, 8.041, 6.15], [3.401, 9.798, 2.738]]}}, "structure_relaxed_by_dft": {"cubic_cell_side_angstrom": 10.937, "positions_angstrom": {"Hf": [[2.636, 5.182, 10.414], [2.022, 8.54, 10.896], [4.623, 7.367, 5.577], [8.744, 1.549, 0.542], [5.684, 1.13, 3.233], [8.254, 2.902, 8.569], [2.229, 10.919, 8.068], [0.737, 2.686, 9.654], [4.708, 8.358, 8.67], [10.106, 7.332, 2.623], [5.095, 6.749, 1.033], [5.573, 5.41, 8.736], [7.385, 9.033, 1.797], [7.114, 6.044, 3.406], [2.049, 1.044, 4.537], [10.839, 2.538, 6.166], [7.715, 8.408, 9.692], [6.052, 3.57, 0.823], [4.5, 2.328, 8.755]], "O": [[7.221, 1.583, 4.733], [6.18, 9.713, 8.81], [0.348, 4.384, 6.743], [8.893, 2.58, 6.688], [5.42, 5.181, 2.385], [1.491, 10.242, 3.492], [10.774, 1.118, 10.808], [3.202, 5.505, 1.38], [2.014, 4.099, 8.793], [8.924, 8.911, 8.12], [1.247, 6.78, 6.584], [3.806, 5.676, 4.894], [6.514, 7.205, 8.52], [9.11, 6.973, 9.994], [4.407, 4.162, 10.008], [2.006, 2.183, 2.729], [7.718, 4.531, 2.109], [8.227, 7.034, 1.804], [2.17, 10.737, 6.114], [9.869, 9.011, 5.406], [3.077, 9.43, 9.328], [1.434, 6.766, 10.017], [6.556, 7.07, 5.296], [7.088, 1.976, 1.822], [9.983, 3.71, 9.376], [4.947, 2.693, 4.721], [2.018, 2.694, 5.696], [4.665, 2.621, 2.044], [2.602, 1.525, 9.563], [10.335, 3.754, 4.325], [1.67, 4.794, 3.644], [7.42, 9.774, 5.818], [0.272, 9.338, 10.404], [2.274, 10.407, 1.016], [10.853, 1.006, 4.881], [5.953, 7.693, 2.726], [3.979, 0.3, 4.129], [4.643, 3.887, 7.37], [4.117, 6.806, 10.047], [9.488, 6.501, 6.929], [3.51, 8.094, 1.452], [9.42, 0.861, 2.39], [4.752, 10.899, 1.746], [7.721, 3.245, 10.6], [6.921, 10.409, 3.137], [0.501, 7.175, 4.153], [3.291, 8.303, 4.3], [4.245, 6.528, 7.461], [6.388, 1.929, 7.769], [4.536, 9.013, 6.784], [5.258, 1.928, 10.528], [4.045, 0.74, 7.625], [0.757, 9.413, 7.803], [8.529, 1.111, 9.419], [9.769, 3.154, 1.388], [7.102, 4.453, 7.908], [6.231, 8.281, 0.212], [1.559, 3.577, 0.397], [7.264, 4.424, 4.728], [6.383, 5.489, 10.793], [8.375, 9.913, 0.151], [10.709, 5.591, 1.734], [0.473, 1.365, 7.979], [8.965, 6.595, 4.281], [9.329, 9.206, 2.666], [0.866, 8.131, 1.724]], "Y": [[10.095, 10.605, 9.017], [8.903, 5.155, 0.319], [10.798, 7.379, 8.515], [3.345, 1.404, 0.754], [2.287, 6.778, 2.981], [0.074, 10.405, 1.591], [1.122, 8.883, 5.586], [8.496, 2.977, 3.402], [5.963, 10.797, 6.967], [2.563, 4.799, 6.703], [8.859, 10.732, 4.365], [3.743, 3.988, 3.443]], "Zr": [[6.378, 3.207, 6.009], [0.578, 3.73, 2.333], [10.617, 5.748, 5.451], [8.313, 8.011, 6.16], [3.397, 9.771, 2.722]]}}, "run_times": ["melt and quench on the learned potential PET-MAD-S 1.6 (with VASP's single points, to correct its pressure), 6 runs (102 atoms): 5,799 to 9,029 s each on 4 vCPUs (AMD EPYC, Intel Xeon).", "r²SCAN+rVV10 relaxation in VASP, 6 runs (102 atoms): 537 to 3,599 s each on 16 vCPUs (AMD EPYC).", "r²SCAN response to a field in VASP, 4 runs (102 atoms): 1,425 to 3,639 s each on 16 vCPUs (AMD EPYC, Intel Xeon).", "r²SCAN+rVV10 force constants in VASP, 4 runs (102 atoms): 783 to 1,327 s each on 16 vCPUs (AMD EPYC).", "r²SCAN+rVV10 elastic constants in VASP, 6 runs (102 atoms): 999 to 1,491 s each on 16 vCPUs (AMD EPYC, Intel Xeon).", "HSE06 levels in VASP, 4 runs (102 atoms): 230 to 471 s each on 16 vCPUs (AMD EPYC, Intel Xeon).", "r²SCAN optical spectrum in VASP, 4 runs (102 atoms): 674 to 2,256 s each on 16 vCPUs (AMD EPYC, Intel Xeon)."]}